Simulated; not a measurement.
{"formula": "Na2WO4", "space_group": "Fd-3m", "property": "the cohesive energy, and the share of it that comes from correlation", "method": {"name": "AFQMC on cohesion, starting from the crystal as relaxed in r²SCAN", "program": "Our DFT code; VASP 6.6.1", "as_run": ["Our DFT code calculated the energy by auxiliary-field quantum Monte Carlo (AFQMC) for the structure that r²SCAN relaxed, in a supercell of 14 atoms at one k-point, with a basis made from PBEsol's orbitals. VASP carried it to the infinite crystal by the random-phase approximation (RPA) on Hartree–Fock orbitals."], "by_quantity": ["cohesive energy: AFQMC"], "in_general": "Auxiliary-field quantum Monte Carlo (AFQMC), without a constraint, in a supercell of up to 168 electrons, carried to the infinite crystal by Hartree–Fock and the random-phase approximation (RPA). It leaves out vibrations and spin–orbit coupling. Our DFT code does the random walk, with harder atomic datasets than a ground state's, at their own cutoff. VASP gives Hartree–Fock and the RPA. Our own scripts choose the supercells, extrapolate in the basis and the k-mesh, and add the parts.", "caveats": ["The error is judged from tests against measurements, the walk's noise and the supercell's shape."]}, "notes": ["Our DFT code calculated the energy by auxiliary-field quantum Monte Carlo (AFQMC) for the structure that r²SCAN relaxed, in a supercell of 14 atoms at one k-point, with a basis made from PBEsol's orbitals. VASP carried it to the infinite crystal by the random-phase approximation (RPA) on Hartree–Fock orbitals.", "All of these leave out spin–orbit coupling, which lowers a free atom of W. That would make a measured cohesive energy lower by up to 0.05 eV per atom, which the error doesn't include.", "The error is judged from tests against measurements, the walk's noise and the supercell's shape. Much of it cancels between two forms of one formula, whose corrections have differed by about 0.02 eV per atom in our runs. The walk had 286 orbitals, and was carried to a complete basis by walking with more for each electron in the same cell. The last part of that way is by a rule that we fitted on smaller crystals and free atoms. It adds 0.42 eV per atom to the crystal's energy, which the free atoms' calculated part largely cancels."], "caution": "Some of these results are doubtful; see the notes after them.", "values": {"cohesive_energy_by_AFQMC_in_eV_per_atom": 5.43, "correction_by_AFQMC_to_the_cohesive_energy_in_eV_per_atom": 0.02, "share_of_the_cohesive_energy_that_comes_from_correlation_in_%": 44}, "structure": {"origin_choice": 2, "cell": {"a": 9.089}, "sites": [["Na", "16c", 0, 0, 0], ["W", "8b", 0.375, 0.375, 0.375], ["O", "32e", 0.2617, 0.2617, 0.2617]], "relaxed_in": "r²SCAN", "starting_structure": "a measured one from the Crystallography Open Database"}, "notes_on_the_results": {"notes": ["Cohesive energy by AFQMC: 5.43 ± 0.10 eV per atom, from free atoms that are calculated in the same way, without zero-point motion.", "r²SCAN itself gives 5.41 eV per atom, so the correction by AFQMC is 0.02 ± 0.10.", "That correction is no more than its error, so it doesn't settle whether the two methods disagree.", "On the same structure, Hartree–Fock gives 3.04 eV per atom, and with the RPA's correlation on its orbitals it gives 4.84. The walk adds 0.59 to that, since the RPA overstates the free atoms' correlation more than the crystal's. So correlation gives 44 ± 1% of the cohesive energy."], "on_the_method": {"uncertainty_of_the_calculation": {"cohesive energy": "0.1 eV per atom"}}}, "run_times": {"this_calculation": ["Our DFT code, PBEsol ground state (14 atoms, 3×3×3 k-mesh): 3 s on 4 vCPUs (AMD EPYC).", "Our DFT code, free-projection AFQMC energy with its PBEsol orbitals (14 atoms, 1 k-point, 88 correlated electrons, 286 orbitals, statistical error of 1.3 meV per atom): 35 min on 32 vCPUs (Intel Xeon).", "Our DFT code, free-projection AFQMC energy with its PBEsol orbitals (14 atoms, 1 k-point, 88 correlated electrons, 528 orbitals, statistical error of 1.2 meV per atom): 76 min on 60 vCPUs (AMD EPYC)."]}}